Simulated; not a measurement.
{"formula": "Mn2F7", "space_group": "P-1", "property": "refractive index and optical absorption", "method": {"name": "r²SCAN+U+rVV10 by independent particles, moved to HSE06's gap, without excitons, local fields, phonons or spin–orbit coupling", "program": "dft", "known_error": "We have no test on magnets, and in our tests on 54 other crystals with direct gaps over 1.2 eV, it missed the refractive index measured below the gap by 3% on average."}, "notes": ["In a magnet one shift for all transitions is crude, and those within an ion's own shell, which colour many such crystals, are missing. Local fields would lower the index and the absorption most for light polarised perpendicular to its chains.", "The onsets share the error of HSE06's gap. In our tests on 44 magnetic insulators of 3d metals, HSE06 missed the measured gap, mostly an edge of absorption, by 0.7 eV on average, and was usually too wide.", "The remaining notes are on the crystal's structure and ground state.", "In our tests on five chlorides and bromides, the gap in r²SCAN with a U was up to 1.5 eV too narrow. We have tested no fluoride, whose gap may be several eV too narrow.", "r²SCAN+U+rVV10 can choose the wrong magnetic order, or give one to a crystal that really has none."], "caution": "The crystal's structure or ground state is in some doubt; see the notes after the results.", "structure": {"cell": {"a": 5.223, "b": 5.883, "c": 8.281, "alpha": 72.75, "beta": 77.24, "gamma": 85.51}, "sites": [["Mn", "2i", 0.2146, 0.4551, 0.3239], ["Mn", "2i", 0.2796, 0.2954, 0.8119], ["F", "2i", 0.0521, 0.6041, 0.1165], ["F", "2i", 0.1003, 0.1767, 0.3581], ["F", "2i", 0.1685, 0.4051, 0.59], ["F", "2i", 0.1878, 0.0131, 0.8351], ["F", "2i", 0.3625, 0.2364, 0.0098], ["F", "2i", 0.3721, 0.7524, 0.2949], ["F", "2i", 0.4148, 0.609, 0.7472]], "relaxed_in": "r²SCAN+U+rVV10 (U = 1.7 eV on Mn)", "starting_structure": "a calculated one from the Materials Project"}, "values": {"refractive_index_at_long_wavelengths": 1.63, "electronic_permittivity": 2.66, "refractive_index_at_589_nm": 1.66, "refractive_index_at_589_nm_by_polarisation": {"at 38° from c": 1.58, "at 46° from a": 1.64, "at 32° from b": 1.76}, "birefringence_at_long_wavelengths": 0.163, "birefringence_at_589_nm": 0.177, "abbe_number": 28, "onset_of_direct_absorption_at_1_per_μm_eV": 4.23, "onset_above_band_gap_eV": 0.01, "onset_of_direct_absorption_at_10_per_μm_eV": 4.26, "direct_absorption_at_589_nm_per_μm": 0, "efficiency_of_an_ideal_solar_cell_0.5_μm_thick_by_direct_absorption_percent": 0.0}, "ground_state": {"method": "r²SCAN+U+rVV10", "program": "dft", "energy_above_hull_meV_per_atom": 91, "magnetic_order": "antiferromagnetic"}, "notes_on_the_results": {"notes": ["Every transition is moved up by 1.54 eV, which makes the least direct gap 4.23 eV, as in HSE06. That is also its band gap, to within 0.02 eV.", "The transition across r²SCAN+U+rVV10's least direct gap is forbidden or nearly so: its Kane energy 2|p|²/m is under 0.01 eV. No transition at that point up to 3.0 eV higher has a mean Kane energy of 1 eV. But absorption is strong just above that gap, so the transition across the least direct gap doesn't describe the edge.", "Some polarisation reaches 1 per μm at 4.23 eV, and at 4.76 eV all of them do, a spread of 0.53 eV. The first polarisation lies at 18° from a and the last at 55° from a, 57° apart. In between, the strongest absorption falls back to 0.22 per μm, at 4.57 eV.", "Up to 11 eV, the mean ε₂, smoothed, has peaks of 0.76 at 4.3 eV, 3.1 at 6.7 eV, 3.7 at 7.6 eV and 2.7 at 8.7 eV.", "The remaining notes are on the crystal's structure and ground state.", "Another structure of this formula, one from the Materials Project in space group P2_1, lies 65 meV per atom below the crystal."]}, "run_times": {"this_property": ["HSE06 single point with band energies (36 atoms, 24 k-points, bands at 6 k-points, spin-polarised): 82 s on 32 vCPUs (AMD EPYC).", "r²SCAN+U+rVV10 single point with independent-particle optics, 2 runs (36 atoms, 96 k-points, spin-polarised): 2.2 min (1 k-point for the optics, 96 empty bands) and 2.1 h (144 empty bands) on 16 vCPUs (AMD EPYC).", "Together these used 34 vCPU-hours."]}}